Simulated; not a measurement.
{"formula": "MgCoGe", "space_group": "P4/nmm", "property": "plasma frequency and Fermi velocity", "method": {"name": "r²SCAN", "program": "The DFT code and BoltzTraP2 26.3.1", "known_error": "In our tests on 28 metals, its plasma frequencies missed the measured ones by 13% in the median and were mostly too high, most of all in the magnets Fe and FeSn, at 1.7 and 2.6 times the measured."}, "notes": ["BoltzTraP2 interpolated the bands from 540 irreducible k-points. The sums over the Fermi surface are at 300 K, without spin–orbit coupling. The plasma frequency is Drude's, unscreened. All electrons are taken to have one mean free path λ, which isn't calculated. Correlations that make electrons heavier are left out.", "These are the figures of the magnetic order that is given, and can change much with that order."], "caution": "The crystal's structure or ground state is in some doubt; see the notes after the results.", "structure": {"origin_choice": 2, "cell": {"a": 3.857, "c": 6.113}, "sites": [["Mg", "2c", 0.25, 0.25, 0.3185], ["Co", "2a", 0.75, 0.25, 0], ["Ge", "2c", 0.25, 0.25, 0.7758]], "relaxed_in": "r²SCAN", "starting_structure": "a calculated one from the Materials Project"}, "values": {"plasma_frequency_eV": 4.5, "rms_fermi_velocity_1e5_m_per_s": 5.48, "resistivity_times_mean_free_path_1e-16_ohm_m2": 13.7, "lowest_plasma_frequency_eV": 4.37, "highest_plasma_frequency_eV": 4.75, "resistivity_times_mean_free_path_along_best_axis_1e-16_ohm_m2": 12.4, "resistivity_times_mean_free_path_along_worst_axis_1e-16_ohm_m2": 14.4}, "ground_state": {"method": "r²SCAN", "program": "dft", "energy_above_hull_meV_per_atom": 0, "magnetic_order": "antiferromagnetic", "kind_of_order_is_decided_in_this_method": false}, "notes_on_the_results": {"notes": ["The plasma frequency is 4.37 eV in the ab plane and 4.75 along c, with a root mean square of 4.50.", "The resistivity times λ is 14.4 × 10⁻¹⁶ Ω m² in the ab plane and 12.4 along c, with a harmonic mean of 13.7.", "The remaining notes are on the crystal's structure and ground state.", "An estimate puts this formula's other structure higher. It rests on a stored DFT result in the DFT code's r²SCAN+rVV10, shifted by a fit to the scale of the DFT code's r²SCAN. Only the shift depends on a structure that a learned potential relaxed.", "The magnetic order is undecided, since the lowest states are too close to rank with confidence. DFT often gives a metal weak moments that the real one lacks, so this one's may not be real."]}, "run_times": {"this_property": ["r²SCAN single point with band energies (6 atoms, 968 k-points, bands at 90 k-points, spin-polarised): 61 s on 4 vCPUs (AMD EPYC).", "r²SCAN single point with band energies, 4 runs (6 atoms, 968 k-points, spin-polarised): from 22 s to 58 s (both of those: bands at 320 k-points) on 16 vCPUs, summing to 2.6 min.", "BoltzTraP2, band interpolation and Boltzmann transport, 3 runs (6 atoms, 8 bands): from 6 s (90 irreducible k-points) to 12 s (540 irreducible k-points) on 4 vCPUs (Intel Xeon), summing to 25 s.", "Together these used 48 vCPU-minutes."]}}